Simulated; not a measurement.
{"formula": "BaAg2SiSe4", "space_group": "I-42m", "property": "surface energy and band edges", "of": {"face": "(1 0 0)", "termination": "2 Se, with BaAg2Si at 1.34 Å beneath it as cut"}, "method": {"name": "r²SCAN+rVV10 on a slab, with HSE06 for the band edges that are marked so", "program": "our DFT code", "known_error": "In our tests on ten faces, ionisation energies were on average 0.4 eV off in HSE06 and 0.8 in r²SCAN, and up to 1.1 and 1.7 too low (MgO), and seven faces' affinities 0.3 and 0.4 eV off on average, and up to 0.9 and 1.2; the surface energy is untested."}, "notes": ["The cut breaks 6.9 Ag–Se (2.69 Å) and 6.9 Ba–Se (3.36 Å) bonds per nm², for the two new faces together.", "The slab is bare and stoichiometric. A learned potential (PET-OMat) chose its cut and starting positions, from which r²SCAN+rVV10 relaxed it, with its middle held. A reconstruction may have been missed.", "The remaining notes are on the crystal's structure and ground state.", "r²SCAN+rVV10 puts Cu's and Ag's filled d levels too high, so such a compound's gap is typically 0.6 to 1.1 eV too narrow, and can close."], "values": {"surface_energy_J_per_m2": 0.44, "ionisation_energy_eV": 4.8, "electron_affinity_eV": 4.12, "ionisation_energy_hse06_eV": 5.11, "electron_affinity_hse06_eV": 3.91, "gap_at_face_eV": 0.67, "tensile_surface_stress_averaged_over_directions_N_per_m": 1.1, "outer_atoms_move_out_from_slab_middle_A": {"Se": 0.12}}, "structure": {"cell": {"a": 7.073, "c": 8.221}, "sites": [["Ag", "4d", 0, 0.5, 0.25], ["Ba", "2a", 0, 0, 0], ["Si", "2b", 0, 0, 0.5], ["Se", "8i", 0.1887, 0.1887, 0.3458]], "relaxed_in": "r²SCAN+rVV10", "starting_structure": "a calculated one from the Open Quantum Materials Database", "slab": {"atoms": 40, "thickness_A": 17.7, "surface_cell": {"a": 7.07, "b": 8.22, "gamma": 90.0}}}, "ground_state": {"method": "r²SCAN+rVV10", "program": "our DFT code", "energy_above_hull_meV_per_atom": 0, "magnetic_order": "none"}, "repeats": [{"of": "a slab", "report": ["VASP repeated this slab, with its atoms where our DFT code left them. Its figures, with our DFT code's in brackets, are: surface energy 0.43 J/m² (0.44 J/m²); surface stress 1.1 N/m (1.1 N/m); ionisation energy 4.79 eV (4.80 eV); electron affinity 4.13 eV (4.12 eV); ionisation energy in HSE06 5.13 eV (5.11 eV); electron affinity in HSE06 3.93 eV (3.91 eV).", "Its runs were for 2 slabs together."]}], "notes_on_the_results": {"notes": ["Relaxing forms new Ag–Ag bonds of 2.85 Å."]}, "run_times": {"this_property": ["The learned potential PET-OMat, first guess at the structure, which DFT may not use (8 atoms): 10 s on 4 vCPUs (AMD EPYC).", "The learned potential PET-OMat, screening and relaxations of candidate slabs, 3 runs (at most 128 atoms): from 42 s (1 face) to 7.0 min (13 faces) on 16 vCPUs (AMD EPYC), summing to 9.1 min.", "Our DFT code, r²SCAN+rVV10 relaxation in a fixed cell, 6 runs (cell with vacuum): from 28 s (24 atoms, 12 k-points, 5 steps) to 3.1 min (64 atoms, 12 k-points, 6 steps) on 16 vCPUs (AMD EPYC), summing to 8.1 min.", "Our DFT code, r²SCAN+rVV10 single point, 7 runs (cell with vacuum): from 19 s (24 atoms, 16 k-points) to 76 s (64 atoms, 12 k-points) on 16 vCPUs (AMD EPYC), summing to 5.0 min.", "Our DFT code, r²SCAN+rVV10 single point, 5 runs: from 24 s (8 atoms, 144 k-points) to 57 s (16 atoms, 84 k-points) on 4 vCPUs (AMD EPYC), summing to 3.3 min.", "Our DFT code, r²SCAN+rVV10 single point with band energies, 3 runs (cell with vacuum): from 68 s (40 atoms, 16 k-points, bands at 16 k-points) to 2.8 min (64 atoms, 12 k-points, bands at 14 k-points) on 16 vCPUs (AMD EPYC), summing to 5.0 min.", "Our DFT code, r²SCAN+rVV10 single point with band energies (8 atoms, 5×5×5 k-mesh, bands at 1 k-point): 11 s on 4 vCPUs (AMD EPYC).", "Our DFT code, HSE06 single point with band energies (8 atoms, 5×5×5 k-mesh, bands at 1 k-point): 39 s on 16 vCPUs (AMD EPYC).", "Our DFT code, HSE06 single point, 2 runs (24 atoms, cell with vacuum): 8.1 min (9 k-points) and 12 min (6 k-points) on 16 vCPUs (AMD EPYC).", "Our DFT code, HSE06 single point (48 atoms, 6 k-points, cell with vacuum): 54 min on 32 vCPUs (AMD EPYC).", "Together these used 42 vCPU-hours.", "These runs were for 3 cuts of its faces together."]}}